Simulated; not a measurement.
{"formula": "Ti3NiRh2Ga3", "space_group": "P-62m", "property": "optical response and colour of a metal", "method": {"name": "r²SCAN", "program": "dft", "known_error": "In our tests on 21 metals, its reflectance near 633 nm missed the measured one by 4 percentage points in the median, but by 19 to 28 in copper, TiN and AuAl₂, and in an earlier test by 38 in VN."}, "notes": ["The spectrum is that of independent particles, without local fields or spin–orbit coupling. The free electrons' damping isn't calculated, but taken as 0.1 eV. The transitions between bands are smeared by 0.1 eV, and their lifetimes, which would smooth peaks and dips, are left out.", "A reflectance is a flat surface's at normal incidence, and the colour is that of its mirror reflection in daylight. They and ε are means over polarisations. The film is free-standing and has that mean ε, and the sunlight is AM1.5G. The sphere is far smaller than the wavelength, and a value for a range is a mean over photon energy.", "The lowest plasmon is taken as the first energy at which ε₁ rises through zero with an ε₂ under 2, or under 5 if that zero is sharp. The strongest peak of energy loss can lie far higher. Over 8 eV ε₁ often grazes zero, so the plasmon can be many eV wide, and another zero could have counted. Its energy hasn't been tested against measurement."], "structure": {"cell": {"a": 7.059, "c": 3.012}, "sites": [["Ti", "3f", 0.3852, 0, 0], ["Ni", "1a", 0, 0, 0], ["Rh", "2d", "1/3", "2/3", 0.5], ["Ga", "3g", 0.7295, 0, 0.5]], "relaxed_in": "r²SCAN", "starting_structure": "a calculated one from the Open Quantum Materials Database"}, "values": {"unscreened_plasma_energy_of_free_electrons_eV": 1.5, "least_unscreened_plasma_energy_over_polarisations_eV": 0.81, "polarisation_of_plasmon_and_onset": "along c", "lowest_plasmon_eV": 14.06, "interband_onset_eV": null, "reflectance_percent": {"450 nm": 57, "550 nm": 55, "633 nm": 55, "650 nm": 54}, "permittivity_at_633_nm": {"ε1": 9.7, "ε2": 28}, "interband_ε2": {"0.5 eV": 22, "0.75 eV": 31, "1 eV": 47, "1.25 eV": 41, "1.5 eV": 34, "2 eV": 28, "3 eV": 22, "5 eV": 10}, "colour_CIELAB": {"L*": 79, "a*": 1, "b*": -1, "C*": 1}, "sunlight_absorbed_by_an_opaque_piece_percent": 42, "daylight_through_a_10_nm_film_percent": 17, "width_of_hyperbolic_range_eV": 0.0, "absorption_of_a_small_sphere_in_water_um2_per_um3": {"400 to 700 nm": 10, "700 to 1350 nm": 3.2}, "mean_interband_ε2_from_800_to_2500_nm": 36}, "ground_state": {"method": "r²SCAN", "program": "dft", "energy_above_hull_meV_per_atom": 0, "magnetic_order": "none"}, "notes_on_the_results": {"notes": ["The free electrons' plasma energy is 1.50 eV (0.8 across c and 2.3 along c). The plasmon is given for light polarised along c, where the crystal conducts best. That polarisation's ε₁ first rises through zero at 0.29 eV, but with an ε₂ of 57 that is too damped to count as a plasmon. The lowest zero that is sharp, or has little loss, is the plasmon at 14.06 eV.", "Up to 8 eV, the mean ε₂ of the transitions between bands has a local peak of 46 at 1.0 eV. For light polarised along c, the ε₂ of the transitions between bands is already over 1 at 0.3 eV, the lowest energy that is looked at, so no onset is given. A clear window, in which it stays under 1 just above the plasmon, is looked for only where the plasmon lies under 5 eV.", "At 633 nm, depending on the polarisation, it reflects 56% across c and 51% along c, a contrast of 5 points.", "The absorption of a small sphere of it in water has no strong, clear peak between 0.5 and 5 eV, but rises to 52 μm² per μm³ by 5 eV. The sphere's plasmon needs ε₁ near −3.5 and a small ε₂.", "From 3.01 eV to 4.01 eV, ε₁ is negative for one polarisation and positive for another, and that is the widest of several such stretches. But to count as hyperbolic it has to be larger in size than ε₂ in both, and no such range is 0.05 eV wide. Within that stretch it comes nearest at 3.76 eV, where ε is 4.6 + 16i across c and −7.1 + 15i along c."]}, "run_times": {"this_property": ["r²SCAN single point with independent-particle optics (9 atoms, 504 k-points, 135 bands, k·p interpolation between the k-points): 2.3 min on 4 vCPUs (AMD EPYC)."]}}